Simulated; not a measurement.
{"formula": "Ni2FeS4", "space_group": "Imma", "property": "magnetocrystalline anisotropy and orbital moments", "method": {"name": "r²SCAN with spin–orbit coupling, in the projected form, by second variation, summed by tetrahedra, without the spins' canting", "program": "dft", "known_error": "On 20 ferromagnetic metals in our tests, given their measured structures and orders, it had the measured easy direction for 16 and the anisotropy constant within a factor of two for 10, but another order can reverse its sign. r²SCAN has no unique form for spins that can tilt. On 60 random magnets with small cells, in the DFT code but with smearing, older PAW data and coarser k-meshes, the spin–orbit part in its multicollinear form, which we trust less, differed from the projected form's by a median of 21%, and had the other sign for 6."}, "notes": ["The anisotropy is for 0 K, and includes the dipolar energy. We haven't tested the orbital moments against measurements.", "An element's sites are numbered as they come in the structure.", "The remaining notes are on the crystal's structure and ground state.", "Without a U, r²SCAN can turn an insulating sulfide or selenide with moments into a metal, as r²SCAN did GaV₄S₈ in our tests, though most such metals had no gap in HSE06 either.", "r²SCAN can give a metal moments that are too large, or that the real one lacks, and can choose the wrong order."], "structure": {"cell": {"a": 6.498, "b": 6.73, "c": 9.427}, "sites": [["Ni", "4a", 0, 0, 0], ["Ni", "4e", 0, 0.25, 0.6273], ["Fe", "4c", 0.25, 0.25, 0.25], ["S", "8h", 0, 0.0148, 0.2424], ["S", "8i", 0.2363, 0.25, 0.0102]], "relaxed_in": "r²SCAN", "starting_structure": "a calculated one from the Alexandria database"}, "values": {"anisotropy_constant_MJ_per_m3": 0.19, "anisotropy_energy_meV_per_magnetic_atom": 0.12, "easy_axis": "c", "hard_axis": "b", "direction_is_clear_of_the_k_point_error": true, "spin_magnetisation_T": 0.15, "orbital_moments_μB": {"spins along c": {"Ni1": 0.019, "Ni2": 0.016, "Fe": 0.034, "S1": 0.003}, "spins along a": {"Ni1": 0.019, "Ni2": 0.02, "Fe": 0.041, "S1": 0.001}}}, "ground_state": {"method": "r²SCAN", "program": "dft", "energy_above_hull_meV_per_atom": 33, "magnetic_order": "ferrimagnetic"}, "notes_on_the_results": {"notes": ["Spin–orbit coupling is added to the collinear state by second variation. In r²SCAN the spin moments within atomic spheres are Ni1 −0.37, Ni2 0.20, Fe 1.42 μB. The magnetic atoms are taken to be those of Fe.", "The easiest direction is c. Spins along a cost 0.121 meV per magnetic atom more, and along b, the hardest, 0.270. The barrier between the first two is K = 0.188 MJ/m³, to within about 0.018 from the k-points and how they are summed.", "In meV per magnetic atom, the energy along a less that along c is made of +0.109 from spin–orbit coupling in second variation with smearing, +0.023 from removing the smearing and −0.011 from the dipolar fields between the atoms (without a sample's shape). Half the change in each element's spin–orbit energy is Ni −0.025, Fe +0.110, S +0.026. That splits what two elements cause together equally between them, and would add up to the first part if second order were exact.", "Orbital moments are means over a site's atoms, projected on orthogonalised (Löwdin) atomic orbitals, in second variation, and positive where parallel to the atom's spin.", "The anisotropy field 2|K|/M would be 3.10 T and the hardness 3.19, but no field, magnetic hardness or energy product is given as a value where μ₀M is under 0.2 T.", "The dipolar part is summed over the spin density of the run without spin–orbit coupling. It leaves out each atom's field on itself, taking an atom to be all the points that lie nearest to it. With touching spheres as the atoms, it would be −0.012 meV per magnetic atom, in place of −0.011.", "In its projected form, r²SCAN sees the spin density only along the direction that is being tested, so a tilt of the spins away from that direction has no exchange field. Symmetry lets the spins cant when they lie along some of these directions. The projected form leaves out the energy of that canting, which can exceed the whole anisotropy, and reverse its sign.", "The finest k-mesh has 1,728 points. The directions' energies are summed on it by tetrahedra, which have no smearing but converge more slowly with the k-mesh. The density, the spin and orbital moments and the elements' shares have a Gaussian smearing of 0.1 eV. The PAW data and the cutoff, of 561 eV, are the defaults of the DFT code.", "The remaining notes are on the crystal's structure and ground state.", "The crystal lies 33 meV per atom above another structure of this formula, one from the Materials Project in space group Fd-3m."]}, "run_times": {"this_property": ["r²SCAN single point (14 atoms, 6×6×6 k-mesh, spin-polarised): 96 s on 4 vCPUs (Intel Xeon).", "NumPy and SciPy, dipolar sum over the spin density: 18 s on 4 vCPUs (Intel Xeon).", "r²SCAN single point with force-theorem magnetic anisotropy, continued from the converged state (14 atoms, 6×6×6 k-mesh, 12×12×12 k-mesh for the non-self-consistent bands, spin-polarised): 12 min on 4 vCPUs (Intel Xeon).", "Together these used 57 vCPU-minutes."]}}